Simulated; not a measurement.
{"series": "Ions by the loss of NHMe2 from M(OMe)4(NHMe2), in the gas", "what_changes": "the central atom, M", "about": "These values are gathered from the members' own records, and the series may have further members that aren't given here. A pair of members is compared in the methods that have both. The methods disagree on it if two put it in opposite orders, each by more than any stated margin, and it's otherwise too close to tell if one is within that margin. Signs are counted likewise. A percentage is null where the mean size is within the margin. Agreement between methods doesn't show that they're right.", "quantities": [{"quantity": "the threshold at 0 K of dissociative ionisation, in eV", "methods_and_checks": ["A threshold is the least energy that an electron has to bring for the parts at rest, with no barrier or resonance calculated, and a negative one means that the step gives out energy. Single points in PySCF, in a triple-zeta basis with diffuse functions (quadruple zeta for CCSD(T)), on ωB97X-D3(BJ) structures, with a shared spin–orbit shift and, unless the value is vertical, zero-point energy. A member may never have been made. Each ion has the lowest form that any start reached. Other isomers weren't searched for, and may lie lower. The check that follows covers only the members that are marked as within it. On 16 measured thresholds of dissociative ionisation (of halomethanes, three hydrides and three carbonyls), ωB97M-V is off by a mean of 0.25 eV (2.1%), which passes the limit of 3% that was set beforehand, as do its trends."], "members": [{"member": "e⁻ + Ti(OMe)4(NHMe2) → Ti(OMe)4⁺ + HNMe2 + 2 e⁻", "ωB97M-V": 9.47, "PBE0-D3(BJ)": 9.23, "r²SCAN-D4": 9.16, "B2GP-PLYP-D3(BJ)": 9.46}, {"member": "e⁻ + Zr(OMe)4(NHMe2) → Zr(OMe)4⁺ + HNMe2 + 2 e⁻", "ωB97M-V": 9.71, "PBE0-D3(BJ)": 9.47, "r²SCAN-D4": 9.36, "B2GP-PLYP-D3(BJ)": 9.78}, {"member": "e⁻ + Hf(OMe)4(NHMe2) → Hf(OMe)4⁺ + HNMe2 + 2 e⁻", "ωB97M-V": 9.91, "PBE0-D3(BJ)": 9.64, "r²SCAN-D4": 9.51, "B2GP-PLYP-D3(BJ)": 9.99}], "agreement": {"margin": 0.05, "all methods": {"on_each_member's_sign": {"agree": 3, "disagree": 0}, "on_each_pair's_order": {"agree": 3, "disagree": 0}}, "PBE0-D3(BJ) against ωB97M-V": {"on_each_member's_sign": {"agree": 3, "disagree": 0}, "on_each_pair's_order": {"agree": 3, "disagree": 0}, "mean_difference": -0.25, "mean_absolute_difference_as_percent_of_the_mean_size": 2.6, "mean_absolute_difference_in_changes_between_members_as_percent_of_their_mean_size": 6.8}, "r²SCAN-D4 against ωB97M-V": {"on_each_member's_sign": {"agree": 3, "disagree": 0}, "on_each_pair's_order": {"agree": 3, "disagree": 0}, "mean_difference": -0.353, "mean_absolute_difference_as_percent_of_the_mean_size": 3.6, "mean_absolute_difference_in_changes_between_members_as_percent_of_their_mean_size": 20.5}, "B2GP-PLYP-D3(BJ) against ωB97M-V": {"on_each_member's_sign": {"agree": 3, "disagree": 0}, "on_each_pair's_order": {"agree": 3, "disagree": 0}, "mean_difference": 0.0467, "mean_absolute_difference_as_percent_of_the_mean_size": 0.6, "mean_absolute_difference_in_changes_between_members_as_percent_of_their_mean_size": 20.5}}}, {"quantity": "the threshold at 0 K of dissociative attachment, with the electron on what remains, in eV", "methods_and_checks": ["A threshold is the least energy that an electron has to bring for the parts at rest, with no barrier or resonance calculated, and a negative one means that the step gives out energy. Single points in PySCF, in a triple-zeta basis with diffuse functions (quadruple zeta for CCSD(T)), on ωB97X-D3(BJ) structures, with a shared spin–orbit shift and, unless the value is vertical, zero-point energy. A member may never have been made. Each ion has the lowest form that any start reached. Other isomers weren't searched for, and may lie lower. Thresholds of attachment aren't checked against measurements."], "members": [{"member": "e⁻ + Ti(OMe)4(NHMe2) → Ti(OMe)4⁻ + HNMe2", "ωB97M-V": 0.12, "PBE0-D3(BJ)": 0.23, "r²SCAN-D4": 0.56, "B2GP-PLYP-D3(BJ)": 0.48}, {"member": "e⁻ + Zr(OMe)4(NHMe2) → Zr(OMe)4⁻ + HNMe2", "ωB97M-V": 1.25, "PBE0-D3(BJ)": 1.14, "r²SCAN-D4": 1.05, "B2GP-PLYP-D3(BJ)": 1.37}, {"member": "e⁻ + Hf(OMe)4(NHMe2) → Hf(OMe)4⁻ + HNMe2", "ωB97M-V": 1.56, "PBE0-D3(BJ)": 1.41, "r²SCAN-D4": 1.37, "B2GP-PLYP-D3(BJ)": 1.64}], "agreement": {"margin": 0.05, "all methods": {"on_each_member's_sign": {"agree": 3, "disagree": 0}, "on_each_pair's_order": {"agree": 3, "disagree": 0}}, "PBE0-D3(BJ) against ωB97M-V": {"on_each_member's_sign": {"agree": 3, "disagree": 0}, "on_each_pair's_order": {"agree": 3, "disagree": 0}, "mean_difference": -0.05, "mean_absolute_difference_as_percent_of_the_mean_size": 12.6, "mean_absolute_difference_in_changes_between_members_as_percent_of_their_mean_size": 18.1}, "r²SCAN-D4 against ωB97M-V": {"on_each_member's_sign": {"agree": 3, "disagree": 0}, "on_each_pair's_order": {"agree": 3, "disagree": 0}, "mean_difference": 0.0167, "mean_absolute_difference_as_percent_of_the_mean_size": 28.3, "mean_absolute_difference_in_changes_between_members_as_percent_of_their_mean_size": 44.4}, "B2GP-PLYP-D3(BJ) against ωB97M-V": {"on_each_member's_sign": {"agree": 3, "disagree": 0}, "on_each_pair's_order": {"agree": 3, "disagree": 0}, "mean_difference": 0.187, "mean_absolute_difference_as_percent_of_the_mean_size": 19.1, "mean_absolute_difference_in_changes_between_members_as_percent_of_their_mean_size": 19.4}}}]}